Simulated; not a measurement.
{"formula": "KAuCl2", "space_group": "R-3m", "property": "Mössbauer parameters", "of": {"nucleus": "197Au"}, "method": {"name": "r²SCAN+rVV10", "program": "dft", "known_error": "Those of linear gold(I) were 11 to 38% too small, and those of square-planar gold(III) up to 1.9 mm/s off, most of all where the measured one is near zero."}, "notes": ["Spin–orbit coupling is left out, which can move the gradients at and beside Au. In our tests it moved some heavy elements' by next to nothing, and Bi's in Bi₂Se₃ by over half.", "The remaining notes are on the crystal's structure and ground state.", "In our tests on compounds of Rh, Ir, Pd, Pt or Au with oxygen or a halogen, the gap in r²SCAN+rVV10 was typically 30 to 50% narrower than HSE06's, which may itself be too wide.", "With spin–orbit coupling a gap in r²SCAN+rVV10 is usually too narrow, so it needn't be nearer the real one than the gap without."], "structure": {"cell": {"a": 5.804, "c": 10.701}, "sites": [["K", "3a", 0, 0, 0], ["Au", "3b", 0, 0, 0.5], ["Cl", "6c", 0, 0, 0.286]], "relaxed_in": "r²SCAN+rVV10", "starting_structure": "a calculated one from the Alexandria database"}, "values": {"sites": {"Au": {"isomer_shift_mm_per_s": null, "quadrupole_splitting_mm_per_s": -4.02, "Vzz_1e21_V_per_m2": -37.9, "asymmetry": 0, "Vzz_axis": "along c (towards a neighbouring Cl)"}}}, "ground_state": {"method": "r²SCAN+rVV10", "program": "dft", "energy_above_hull_meV_per_atom": 79, "magnetic_order": "none"}, "notes_on_the_results": {"notes": ["The parameters are for atoms at rest. Velocities are for the γ ray of 77.3 keV. The splitting has the sign of eQVzz, for the ground level's tabulated quadrupole moment Q of +547 mb (Stone, IAEA, INDC(NDS)-0833, 2021).", "At Au the isomer shift comes out as +0.41 mm/s.", "By Löwdin's projections in the DFT code, Au's d orbitals hold 9.71 electrons, and dxy + dx²−y² − (dxz + dyz)/2 − dz² is +0.26, with z along the axis of Vzz. These counts move charge from anions to cations, so they compare only between sites with like neighbours, and to about 0.03 electron. A positive imbalance makes Vzz more positive, but uneven p orbitals, which aren't counted, often outweigh it.", "The isomer shift is against a source in Pt, from the density at the nucleus by a straight line that is fitted to the measured shifts of 12 sites. It misses those by nearly a fifth of their range, so the shift isn't given as a value.", "The remaining notes are on the crystal's structure and ground state.", "The crystal's relaxation began in space group C2/m with 4 atoms in the primitive cell, and ended within 0.03 Å of the higher symmetry of space group R-3m."]}, "run_times": {"this_property": ["r²SCAN+rVV10 single point with electric field gradients (4 atoms, 384 k-points): 17 s on 4 vCPUs (Intel Xeon).", "r²SCAN+rVV10 single point (4 atoms, 384 k-points): 18 s on 4 vCPUs (Intel Xeon).", "Together these used 2.3 vCPU-minutes."]}}